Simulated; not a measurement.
{"material": "amorphous SiO₂/largely crystalline HfO₂ with an oxide layer of Ca, at 3.6×10¹⁴ cations/cm²", "family": "thinner and thicker dipole layers between amorphous silica and largely crystalline hafnia", "design": {"dopant": "Ca", "codopant": null, "share": 50, "cations": 4}, "added_cations_1e14_per_cm2": {"Ca": 3.63}, "method": "Learned potentials made this structure. NEP89 quenched the two films, and PET-MAD relaxed them, and then, with every mass set to 25 u, melted the middle of the stack at 5000 K, held it at 3200 K for 4.5 ps, cooled it to 1400 K in 9 ps and then to 100 K, and relaxed it. r²SCAN at 500 eV (PAW, Γ point, dipole correction) then relaxed it for up to 12 steps, towards 0.12 eV/Å. Atoms tagged 0 stayed where the potentials put them, and those tagged 2 moved as one body. The undoped stacks' and crystalline oxides' values were calculated beforehand in the DFT code, with the same PAW files. A threshold shift is the vacuum step of a blank, which is the same stack with a layer of HfO₂, less this stack's. The blank's layer has as many cations as this one. What HSE06 adds to the blank is taken from a blank with eight. No cell was tested for whether bonds still join the silica to the hafnia.", "check_against_measurements": "At this dose the method failed its check. With La, Al and Y, mean shifts from the blank were 0.165 V off, where predicting no shift gives 0.166, though the three came out in the measured order. From the stack with no layer, which wasn't the check's zero, they were 0.05 V off. The measured values were interpolated or scaled from other doses, and the other elements and quantities are unchecked at this one. No measured shift was compared for Ca.", "limits": "There is no silicon channel, gate metal or fixed charge, and the layer was put at the interface by hand. The potentials have no explicit long-range electrostatics. PET-MAD's energies favour large dipoles more than r²SCAN's do, so it probably exaggerates differences between layers. The slab's free faces can set its gap. The melt's height is fixed by an assumed volume for each oxide, which the added thickness mostly repeats.", "note": "This is one small glass. Its step scatters from glass to glass by 0.6 to 1.2 V, depending on the layer, so only the mean of many is a prediction. A state's shares are as the DFT code divides it among the atoms, and another division would give other shares.", "zero_of_the_shifts": "The blank only adds HfO₂ to HfO₂, which should shift nothing, yet its vacuum step lies 0.21 ± 0.05 V from that of the stack with no layer, for an unknown cause. So the zero of these shifts is unsure by about that much, and those from the blank were mostly more negative than the measured ones.", "threshold_shift_of_all_cells_V": {"mean": -0.455, "standard_error": 0.08, "cells": 128, "mean_from_the_stack_with_no_layer": -0.241}, "r2SCAN": {"vacuum_step_hafnia_less_silica_eV": -0.156, "slab_gap_eV": 4.036, "highest_filled_state_shares": {"Si": 0.0, "O": 0.93, "Hf": 0.06, "Ca": 0.01}, "lowest_empty_state_shares": {"Si": 0.29, "O": 0.66, "Hf": 0.04, "Ca": 0.01}, "threshold_shift_V": -1.165, "largest_force_left_eV_per_angstrom": 0.168, "dopants": {"Ca": {"effective_coordination_number": 4.84, "oxygen_bond_angstrom": 2.303, "share_of_its_oxygens_on_Si": 0.63, "share_of_its_oxygens_on_Hf": 0.68}}, "Si_O_Si_bridges": 43, "oxygens_on_one_Si": 10, "O_O_bonds": 0}, "structure_from_the_learned_potentials": {"cell_angstrom": [10.5, 10.5, 28.0], "elements": "Si Si O O O O Si Si O Si Si Si O O Si O O O O O Si Si Si O Si Si O O Si Si O Si O O O O O Si Si O O O O O O O O O O O Si O Si O O O Si O O O Si O O O O O O O O Si Si O O O O O Hf Hf Hf O O O Hf O O O O O Hf O Hf O Hf O O O O Hf O O Hf O Hf Hf Hf O O Hf Hf O Hf O O O O O Hf O O O O O Hf Hf Hf O Hf O Hf O O O O O O Hf O O O O O Hf O Hf Ca Ca Ca O O Ca O O", "tags": "11101110100010000010101010011111000100001110011001001010010111100110010111211111121212222121212112221222111211222212111221212112221111222222112111111111", "positions_angstrom": [[3.587, 0.623, 12.375], [8.107, 1.09, 9.39], [2.086, 5.788, 9.792], [2.651, 1.291, 7.41], [4.066, 7.649, 13.476], [8.012, 10.034, 12.196], [4.903, 8.502, 12.474], [8.625, 1.405, 6.301], [8.716, 1.502, 17.814], [2.862, 2.906, 7.341], [1.826, 6.92, 8.694], [10.411, 3.842, 6.251], [4.421, 4.416, 16.042], [6.499, 3.457, 7.574], [7.624, 4.631, 7.618], [4.256, 3.054, 6.419], [7.015, 5.874, 6.794], [8.949, 10.359, 5.878], [6.436, 8.069, 12.545], [7.37, 8.236, 5.752], [9.22, 0.658, 12.119], [3.783, 0.12, 7.448], [2.412, 4.229, 10.065], [3.461, 9.398, 6.417], [7.909, 8.405, 11.947], [7.291, 8.768, 8.959], [8.755, 1.414, 7.944], [0.341, 3.503, 13.146], [5.571, 4.119, 14.91], [7.611, 3.916, 10.464], [6.05, 2.57, 15.094], [4.801, 3.595, 11.988], [2.096, 7.242, 5.547], [6.136, 8.044, 8.069], [7.091, 1.838, 5.815], [4.679, 4.15, 13.493], [9.135, 4.276, 7.164], [0.604, 6.722, 6.035], [6.324, 7.329, 6.605], [3.176, 3.6, 8.799], [4.856, 10.141, 12.751], [8.717, 1.756, 13.199], [7.346, 2.401, 9.941], [7.843, 4.937, 9.182], [9.776, 2.42, 5.669], [7.682, 8.082, 10.35], [1.809, 8.299, 9.634], [1.421, 3.504, 6.834], [3.222, 7.095, 7.87], [8.963, 4.108, 11.333], [3.409, 7.758, 6.392], [8.639, 8.682, 8.0], [0.022, 4.319, 11.798], [4.869, 7.239, 5.883], [4.126, 8.27, 10.99], [10.0, 7.893, 5.77], [8.78, 8.806, 6.351], [2.741, 10.444, 11.166], [7.026, 10.352, 9.206], [0.463, 5.849, 12.044], [1.045, 10.458, 13.895], [6.212, 4.078, 11.341], [1.032, 3.634, 10.63], [5.224, 0.85, 7.223], [3.758, 9.966, 8.909], [8.127, 7.281, 17.102], [3.557, 4.356, 11.228], [0.204, 5.249, 5.414], [0.657, 6.54, 7.652], [3.077, 9.222, 10.144], [5.748, 2.313, 6.702], [0.214, 0.228, 12.514], [6.145, 0.529, 16.886], [8.076, 10.0, 15.241], [7.784, 2.43, 22.58], [5.973, 5.938, 18.992], [0.171, 6.999, 13.839], [4.833, 4.378, 18.269], [5.311, 7.737, 18.353], [3.316, 1.171, 17.372], [2.568, 0.7, 13.629], [2.535, 5.934, 22.574], [8.149, 5.406, 16.21], [10.226, 2.432, 22.523], [2.859, 4.002, 18.043], [7.786, 5.928, 22.575], [2.528, 9.433, 22.578], [10.18, 7.685, 20.567], [8.931, 7.682, 22.153], [5.754, 8.19, 16.504], [6.344, 9.429, 21.053], [0.502, 0.934, 15.084], [8.932, 0.679, 22.155], [1.026, 8.887, 14.132], [7.457, 4.176, 20.764], [4.382, 2.009, 11.995], [0.817, 7.722, 17.052], [3.678, 0.681, 22.153], [4.93, 0.68, 20.568], [7.459, 0.677, 20.767], [10.055, 2.678, 14.732], [4.931, 7.679, 20.566], [3.678, 7.682, 22.15], [3.681, 4.182, 22.155], [10.249, 0.54, 18.53], [3.771, 9.132, 18.496], [1.139, 6.115, 19.002], [1.095, 5.934, 21.047], [7.456, 9.324, 16.873], [3.698, 6.598, 17.76], [6.344, 5.928, 21.052], [7.458, 7.681, 20.765], [4.93, 4.18, 20.57], [10.182, 0.681, 20.567], [1.089, 9.48, 19.001], [10.227, 5.934, 22.52], [2.228, 7.824, 18.425], [5.719, 2.442, 18.719], [0.761, 2.314, 18.91], [2.208, 7.685, 20.759], [2.21, 0.684, 20.762], [6.696, 4.263, 17.297], [6.344, 2.427, 21.053], [7.124, 2.336, 16.989], [1.092, 9.434, 21.048], [9.142, 9.345, 18.148], [4.74, 0.5, 18.372], [10.222, 9.434, 22.523], [1.095, 2.433, 21.05], [2.533, 2.433, 22.579], [0.768, 3.481, 16.204], [6.342, 9.416, 18.936], [8.515, 3.321, 15.765], [6.612, 5.328, 14.84], [4.969, 9.429, 22.521], [8.932, 4.178, 22.151], [4.975, 2.429, 22.527], [4.977, 5.933, 22.526], [7.78, 9.43, 22.586], [2.209, 4.183, 20.764], [1.935, 6.226, 14.253], [0.849, 4.145, 18.084], [10.181, 4.179, 20.565], [9.81, 7.324, 18.249], [2.853, 2.655, 15.936], [6.792, 0.638, 13.977], [3.787, 6.669, 15.425], [9.583, 5.292, 17.78], [9.281, 0.884, 10.491], [2.752, 6.342, 12.247], [9.529, 5.89, 14.919], [9.128, 7.703, 12.622]]}, "structure_after_r2SCAN": {"cell_angstrom": [10.5, 10.5, 28.0], "elements": "Si Si O O O O Si Si O Si Si Si O O Si O O O O O Si Si Si O Si Si O O Si Si O Si O O O O O Si Si O O O O O O O O O O O Si O Si O O O Si O O O Si O O O O O O O O Si Si O O O O O Hf Hf Hf O O O Hf O O O O O Hf O Hf O Hf O O O O Hf O O Hf O Hf Hf Hf O O Hf Hf O Hf O O O O O Hf O O O O O Hf Hf Hf O Hf O Hf O O O O O O Hf O O O O O Hf O Hf Ca Ca Ca O O Ca O O", "tags": "11101110100010000010101010011111000100001110011001001010010111100110010111211111121212222121212112221222111211222212111221212112221111222222112111111111", "positions_angstrom": [[3.456, 0.504, 12.362], [8.085, 1.094, 9.373], [2.058, 5.798, 9.792], [2.651, 1.291, 7.41], [3.923, 7.468, 13.335], [8.047, 9.846, 12.12], [4.784, 8.358, 12.381], [8.625, 1.405, 6.301], [8.073, 0.985, 17.902], [2.862, 2.906, 7.341], [1.826, 6.92, 8.694], [10.411, 3.842, 6.251], [3.983, 3.762, 15.968], [6.499, 3.457, 7.574], [7.624, 4.631, 7.618], [4.256, 3.054, 6.419], [7.015, 5.874, 6.794], [8.949, 10.359, 5.878], [6.328, 7.98, 12.464], [7.37, 8.236, 5.752], [9.202, 0.516, 12.031], [3.783, 0.12, 7.448], [2.276, 4.204, 10.012], [3.461, 9.398, 6.417], [7.865, 8.217, 11.966], [7.291, 8.768, 8.959], [8.755, 1.414, 7.944], [0.292, 3.244, 12.922], [5.176, 3.627, 14.864], [7.472, 3.897, 10.447], [5.69, 2.1, 14.849], [4.593, 3.481, 11.918], [2.096, 7.242, 5.547], [6.136, 8.044, 8.069], [7.091, 1.838, 5.815], [4.386, 3.931, 13.439], [9.135, 4.276, 7.164], [0.604, 6.722, 6.035], [6.324, 7.329, 6.605], [3.176, 3.6, 8.799], [4.715, 9.993, 12.695], [8.607, 1.603, 13.061], [7.278, 2.381, 9.896], [7.843, 4.937, 9.182], [9.776, 2.42, 5.669], [7.7, 8.004, 10.325], [1.742, 8.311, 9.574], [1.421, 3.504, 6.834], [3.222, 7.095, 7.87], [8.767, 4.055, 11.388], [3.409, 7.758, 6.392], [8.639, 8.682, 8.0], [-0.13, 4.236, 11.738], [4.869, 7.239, 5.883], [4.06, 8.195, 10.879], [10.0, 7.893, 5.77], [8.78, 8.806, 6.351], [2.616, 10.356, 11.138], [7.026, 10.352, 9.206], [0.236, 5.743, 12.128], [0.872, 10.308, 13.867], [5.999, 4.004, 11.249], [0.813, 3.688, 10.418], [5.224, 0.85, 7.223], [3.758, 9.966, 8.909], [7.705, 6.801, 16.734], [3.327, 4.27, 11.247], [0.204, 5.249, 5.414], [0.657, 6.54, 7.652], [3.026, 9.195, 10.096], [5.748, 2.313, 6.702], [0.165, 0.009, 12.409], [5.497, 0.007, 16.746], [7.614, 9.851, 15.328], [7.152, 1.864, 22.386], [5.34, 5.394, 18.777], [-0.107, 6.718, 14.255], [4.345, 3.742, 18.123], [4.617, 7.191, 18.199], [2.669, 0.642, 17.245], [2.447, 0.513, 13.632], [1.902, 5.369, 22.38], [7.762, 4.801, 16.136], [9.593, 1.867, 22.329], [2.37, 3.518, 18.011], [7.154, 5.363, 22.381], [1.895, 8.868, 22.384], [9.547, 7.12, 20.372], [8.298, 7.116, 21.959], [5.238, 7.62, 16.369], [5.711, 8.864, 20.859], [0.294, 0.933, 14.894], [8.299, 0.113, 21.961], [0.788, 8.758, 14.225], [6.824, 3.611, 20.57], [4.233, 1.873, 11.891], [0.034, 7.147, 16.516], [3.045, 0.115, 21.959], [4.297, 0.114, 20.374], [6.826, 0.112, 20.573], [9.751, 2.738, 14.55], [4.298, 7.113, 20.372], [3.045, 7.117, 21.956], [3.048, 3.616, 21.961], [9.651, 0.016, 18.361], [3.088, 8.593, 18.292], [0.612, 5.724, 18.73], [0.462, 5.369, 20.853], [6.845, 8.836, 16.751], [3.094, 6.147, 17.334], [5.712, 5.363, 20.858], [6.825, 7.116, 20.571], [4.297, 3.615, 20.376], [9.549, 0.115, 20.373], [0.35, 8.764, 18.718], [9.594, 5.368, 22.326], [1.58, 7.31, 17.849], [5.147, 1.859, 18.563], [0.188, 1.768, 18.713], [1.575, 7.12, 20.565], [1.576, 0.119, 20.568], [6.29, 3.65, 17.183], [5.71, 1.861, 20.859], [6.643, 1.729, 16.812], [0.459, 8.869, 20.854], [8.428, 8.834, 18.082], [4.104, -0.042, 18.209], [9.589, 8.869, 22.328], [0.462, 1.868, 20.856], [1.9, 1.868, 22.385], [0.404, 3.256, 16.141], [5.692, 8.853, 18.738], [8.113, 2.728, 15.682], [6.116, 4.936, 14.908], [4.336, 8.864, 22.327], [8.298, 3.613, 21.956], [4.342, 1.864, 22.333], [4.344, 5.368, 22.332], [7.147, 8.865, 22.392], [1.576, 3.618, 20.57], [1.697, 6.102, 14.307], [0.382, 3.674, 18.028], [9.548, 3.614, 20.371], [9.204, 6.898, 18.083], [2.306, 2.106, 15.767], [6.71, 0.421, 13.718], [3.865, 6.202, 15.154], [9.013, 4.83, 17.766], [9.265, 0.844, 10.436], [2.359, 6.392, 12.206], [9.26, 5.002, 14.744], [8.91, 7.469, 12.874]]}, "run_times": ["melt and quench of 2 cells with the learned potential PET-MAD, 64 runs (152 atoms): 1,801 to 5,402 s each on 4 vCPUs (AMD EPYC, Intel Xeon).", "r²SCAN relaxation, 128 runs (152 atoms): 85 to 883 s each on 16 vCPUs (AMD EPYC, Intel Xeon).", "HSE06 single point, 4 runs (152 atoms): 352 to 643 s each on 16 vCPUs (AMD EPYC, Intel Xeon)."]}